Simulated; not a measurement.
{"formula": "Sc4Mg3Ni", "space_group": "P4/mmm", "property": "surface energy and work function", "of": {"face": "(1 0 0)", "termination": "half a plane of Sc, with Mg3Ni at 1.61 Å beneath it as cut"}, "method": {"name": "r²SCAN on a slab", "program": "dft", "known_error": "In our r²SCAN tests, work functions were 0.2 eV too low on average and up to 0.7 (37 faces of 16 crystals), and five elements' mean surface energies within 21% of measurement; compounds' are untested."}, "notes": ["The slab has no spin, so any moment that Ni would take up at the face is left out.", "The surface stress is rough: in our test on one face of a metal, it went from 0.8 to 1.9 N/m with the mesh and the thickness.", "The cut leaves half of one plane on each side, and a face that ends in a whole plane can have very different values.", "The cut breaks 22.5 Sc–Mg (3.18 to 3.24 Å), 9.4 Sc–Sc (2.99 to 3.22 Å), 7.5 Sc–Ni (2.73 Å) and 5.6 Mg–Mg (3.22 Å) bonds per nm², for the two new faces together.", "The slab is bare and stoichiometric. A learned potential (PET-OMat) chose its cut and starting positions, from which r²SCAN relaxed it, with its middle held. A reconstruction may have been missed, and no other thickness was tried."], "values": {"surface_energy_J_per_m2": 1.39, "work_function_eV": 3.2, "tensile_surface_stress_averaged_over_directions_N_per_m": 0.6, "outer_atoms_move_out_from_slab_middle_A": {"Sc": {"least": -0.3, "greatest": -0.04}}}, "structure": {"cell": {"a": 3.221, "c": 16.542}, "sites": [["Sc", "2g", 0, 0, 0.1359], ["Sc", "2g", 0, 0, 0.4095], ["Mg", "1c", 0.5, 0.5, 0], ["Mg", "2h", 0.5, 0.5, 0.2698], ["Ni", "1d", 0.5, 0.5, 0.5]], "relaxed_in": "r²SCAN", "starting_structure": "a calculated one from the Alexandria database", "slab": {"atoms": 32, "thickness_A": 12.9, "surface_cell": {"a": 3.22, "b": 16.54, "gamma": 90.0}}}, "ground_state": {"method": "r²SCAN", "program": "dft", "energy_above_hull_meV_per_atom": 23, "magnetic_order": "none"}, "notes_on_the_results": {"notes": ["Another cut of this face gives 1.42 J/m², as the mean of its two sides."]}, "run_times": {"this_property": ["The learned potential PET-OMat, first guess at the structure, which DFT may not use (8 atoms): 8 s on 4 vCPUs (AMD EPYC).", "The learned potential PET-OMat, screening and relaxations of candidate slabs, 3 runs (at most 112 atoms): from 57 s (1 face) to 6.3 min (15 faces) on 16 vCPUs, summing to 8.4 min.", "r²SCAN relaxation in a fixed cell (8 atoms, 144 k-points, cell with vacuum, 4 steps): 51 s on 4 vCPUs (Intel Xeon).", "r²SCAN relaxation in a fixed cell, 4 runs (cell with vacuum): from 1.8 min (32 atoms, 36 k-points, 4 steps) to 9.4 min (64 atoms, 24 k-points, 6 steps) on 16 vCPUs (Intel Xeon), summing to 17 min.", "r²SCAN single point, 4 runs (8 atoms): from 46 s (1,156 k-points) to 1.8 min (1,428 k-points) on 4 vCPUs (Intel Xeon), summing to 5.0 min.", "r²SCAN single point, 5 runs: from 62 s (16 atoms, 714 k-points) to 3.6 min (64 atoms, 34 k-points, cell with vacuum) on 16 vCPUs (Intel Xeon), summing to 11 min.", "Together these used 10 vCPU-hours.", "These runs were for 5 cuts of its faces together."]}}